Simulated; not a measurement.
{"formula": "CrN", "space_group": "I4/m", "property": "magnetocrystalline anisotropy and orbital moments", "method": {"name": "r²SCAN with spin–orbit coupling, in the projected form, by second variation, summed by tetrahedra, without the spins' canting", "program": "dft", "known_error": "On 20 ferromagnetic metals in our tests, given their measured structures and orders, it had the measured easy direction for 16 and the anisotropy constant within a factor of two for 10, but another order can reverse its sign. r²SCAN has no unique form for spins that can tilt. On 60 random magnets with small cells, in the DFT code but with smearing, older PAW data and coarser k-meshes, the spin–orbit part in its multicollinear form, which we trust less, differed from the projected form's by a median of 21%, and had the other sign for 6."}, "notes": ["In the calculated order, spins are opposed in all of the Cr–Cr pairs at 2.60 Å and in none at 2.96 Å. The real crystal's pattern can be another.", "The anisotropy is for 0 K, and includes the dipolar energy. We haven't tested the orbital moments against measurements.", "The remaining notes are on the crystal's structure and ground state.", "r²SCAN can give a metal moments that are too large, or that the real one lacks, and can choose the wrong order."], "structure": {"cell": {"a": 7.721, "c": 3.2}, "sites": [["Cr", "8h", 0.1344, 0.3153, 0], ["N", "8h", 0.1023, 0.7364, 0]], "relaxed_in": "r²SCAN", "starting_structure": "a calculated one from the Alexandria database"}, "values": {"anisotropy_constant_MJ_per_m3": 0.16, "anisotropy_energy_meV_per_magnetic_atom": 0.024, "easy_axis": "c", "direction_is_clear_of_the_k_point_error": true, "orbital_moments_μB": {"spins along c": {"Cr": -0.017}, "spins along a": {"Cr": -0.011}}}, "ground_state": {"method": "r²SCAN", "program": "dft", "energy_above_hull_meV_per_atom": 384, "magnetic_order": "antiferromagnetic"}, "notes_on_the_results": {"notes": ["Spin–orbit coupling is added to the collinear state by second variation. In r²SCAN the spin moments within atomic spheres are Cr ±1.58, N ±0.09 μB.", "The easy axis is c. Spins at right angles to it, along a, cost 0.0239 meV per magnetic atom more, so K = 0.161 MJ/m³, to within about 0.010 from the k-points and how they are summed.", "In meV per magnetic atom, the energy along a less that along c is made of +0.0050 from spin–orbit coupling in second variation with smearing, +0.0015 from removing the smearing and +0.0175 from the dipolar fields between the atoms (without a sample's shape). Half the change in each element's spin–orbit energy is Cr +0.0047, N +0.0001. That splits what two elements cause together equally between them, and would add up to the first part if second order were exact.", "Orbital moments are means over a site's atoms, projected on orthogonalised (Löwdin) atomic orbitals, in second variation, and positive where parallel to the atom's spin.", "The dipolar part is summed over the spin density of the run without spin–orbit coupling. It leaves out each atom's field on itself, taking an atom to be all the points that lie nearest to it. With touching spheres as the atoms, it would be +0.0166 meV per magnetic atom, in place of +0.0175.", "In its projected form, r²SCAN sees the spin density only along the direction that is being tested, so a tilt of the spins away from that direction has no exchange field. Symmetry lets the spins cant when they lie along some of these directions. The projected form leaves out the energy of that canting, which can exceed the whole anisotropy, and reverse its sign.", "The finest k-mesh has 1,728 points. The directions' energies are summed on it by tetrahedra, which have no smearing but converge more slowly with the k-mesh. The density, the spin and orbital moments and the elements' shares have a Gaussian smearing of 0.1 eV. The PAW data and the cutoff, of 561 eV, are the defaults of the DFT code.", "The remaining notes are on the crystal's structure and ground state.", "The crystal lies 384 meV per atom above another structure of this formula, a measured one (COD 9016422) in space group Fm-3m."]}, "run_times": {"this_property": ["r²SCAN single point (16 atoms, 216 k-points, spin-polarised): 31 s on 4 vCPUs (Intel Xeon).", "NumPy and SciPy, dipolar sum over the spin density: 12 s on 4 vCPUs (Intel Xeon).", "r²SCAN single point with force-theorem magnetic anisotropy, continued from the converged state (16 atoms, 216 k-points, 1,728-point k-mesh for the non-self-consistent bands, spin-polarised): 11 min on 4 vCPUs (Intel Xeon).", "Together these used 47 vCPU-minutes."]}}